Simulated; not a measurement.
{"title": "H(g) + H* → H₂(g), at a surface Ge atom on H-covered Ge(110)", "sort": "abstraction by a radical", "process": "epitaxy on Ge from the vapour, or its doping, pretreatment or contamination", "equation": "H(g) + H* → H₂(g)", "surface": "H-covered Ge(110): unreconstructed. Each dangling bond bears H. The site is a surface Ge atom. In the equation, * marks a group on the surface.", "molecules": ["atomic hydrogen"], "series": [{"series": "abstraction by a radical, as the crystal changes (reaction: H(g) + H* → H₂(g); face: (110); cover of the other sites: H)", "what_changes": "the crystal", "here": "Ge, at a surface Ge atom"}, {"series": "abstraction by a radical, as the face changes (reaction: H(g) + H* → H₂(g); crystal: Ge; cover of the other sites: H; at a surface Ge atom)", "what_changes": "the face", "here": "(110)"}, {"series": "abstraction by a radical, as the reaction changes (crystal: Ge; face: (110); cover of the other sites: H; at a surface Ge atom)", "what_changes": "the reaction", "here": "H(g) + H* → H₂(g)"}], "method": {"slab": "The slab has 5 atomic layers, and was built at the bulk's r²SCAN+rVV10 lattice constants. Its lowest layer is held, as is the underside's ending of H. The top's reconstruction and cover were chosen, and weren't tested against others. For this record DFT relaxed all but the 24 held atoms of the slab's 84 (Ge₆₀H₂₄), in a periodic cell of 12.00 by 11.31 Å at 90° (1.36 nm²) that is 25 Å high.", "dft": "Plane-wave PAW DFT in our DFT code, with a cutoff of 510 eV (around which the plane waves fade out), a 2×2 mesh of k-points shifted from Γ by 0.5 and 0.5 of a step, Gaussian smearing of 0.02 eV and a dipole correction. Each gas is one molecule in a box, at the same cutoff. Structures were converged on r²SCAN+rVV10's own forces, to 0.03 eV/Å unless a doubt says otherwise, by our optimiser, in which a learned potential only chooses the next point. Each energy is then a single point with a search for lower electronic states, magnetic ones included. The values in HSE06-D3(BJ), rev-vdW-DF2 and RPBE are such single points on r²SCAN+rVV10's structures, and not those methods' own minima or saddles. RPBE has no dispersion term, so can put a state that dispersion binds, as it does a large adsorbed molecule, far too high.", "search": "Paths were searched with the potential PET-MAD (PET-MAD-S 1.6, learned from r²SCAN without spin), with D3(BJ) added. From 1 choice of reacting atoms it relaxed 80 poses with the bonds half made, tried to climb from 9 of them to saddles, and drove the bonds from 10 other starts, and found 10 paths, repeats included. One of the lowest paths was then tried in DFT. A lower path, or another reaction altogether, may exist. Any barrier between the gas and the path's start wasn't searched for in DFT.", "clusters": "A value “on a cluster” is the slab's in HSE06-D3(BJ), plus the named method's less HSE06-D3(BJ)'s on H11Ge4, which is cut from each structure around the reacting atoms, with H on its 7 cut bonds. A gas is its own cluster. Those runs are our DFT code's, all-electron and scalar-relativistic, with the functionals in x2c-TZVPPall with added diffuse functions, and with no counterpoise correction. CCSD(T) is on restricted Hartree–Fock orbitals, with a frozen core and frozen natural orbitals, in x2c-TZVPPall, and MP2 adds the step to x2c-QZVPPall with diffuse functions, without extrapolating. Whatever the cluster leaves out, such as most of a molecule's binding by dispersion, stays the hybrid's. As a test of the cut, the change from r²SCAN+rVV10 to HSE06-D3(BJ) in the reaction energy differs by 0.00 eV between cluster and slab, or 0% of that value.", "zero_point_terms": "They are harmonic, from the vibrations of 8 atoms at and around the reacting bonds, with all the others held. Each is for r²SCAN+rVV10's own states, and needn't suit a method whose value is between others.", "warnings": "The optimiser's points go through the program's interface for dynamics, which can warn of a trajectory's energy whenever the search jumps to an unrelated structure. A real change of electronic state at a given structure shows against its single point, and is then listed as a doubt."}, "known_errors": ["This sort of step missed our check against measurements. Against 3 measured activation energies for an H atom to take hydrogen from silicon or diamond, with zero-point terms added and the lowest of our mechanisms for each, r²SCAN+rVV10 was off by 0.15 eV on average (131% of their mean size), and too low in each. Most of that error is diamond's, as silicon has almost no barrier.", "In 94 random steps of this kind, a second search with two to four times the tries found a path more than 0.1 eV lower, or one with no barrier, in 6, where barriers averaged 1.0 eV. Six slower ones hadn't ended, and neither search can find a mechanism that wasn't among its routes.", "On our structures, mostly of non-metals, VASP's single points repeated 133 of r²SCAN+rVV10's barriers to 0.008 eV on average (1% of their mean size), and 159 reaction energies to 0.012 eV (1%). A finer k-mesh moved such values by under 0.01 eV on average (under 1%), and by 0.17 eV at most.", "Energies are electronic ones, extrapolated to no smearing, with no zero-point, thermal or entropy terms and no spin–orbit coupling. They hold for this slab and coverage, and the slab's size wasn't varied for this case."], "reacting_bonds": {"site_and_mechanism": "the radical bonds to the H atom", "bonds_to_form": ["H85–H83"], "bonds_to_break": ["Ge8–H83"]}, "outcome": "No barrier was found along this path. DFT followed it downhill to the reacted state. It starts 0.04 eV below the reactants apart, with the gas's nearest atom 2.4 Å from one of the surface's.", "values": [{"quantity": "barrier from the path's start to its end", "definition": "No saddle was found, in r²SCAN+rVV10. The other methods didn't test that.", "eV": {"r²SCAN+rVV10": 0.0}}, {"quantity": "reaction energy", "definition": "The energy of the products apart less that of the reactants apart. It's negative where the step releases energy. The surface after was relaxed from this path's end, and may not be in its lowest form.", "eV": {"r²SCAN+rVV10": -1.5, "CCSD(T) on a cluster": -1.43, "HSE06-D3(BJ)": -1.38, "rev-vdW-DF2": -1.71, "RPBE": -1.64, "ωB97M-V on a cluster": -1.44}, "agreement": "The slab's 3 methods with dispersion agree on the sign, and span 0.33 eV, or 22% of r²SCAN+rVV10's value. RPBE, without dispersion, has the same sign as r²SCAN+rVV10.", "zero_point_term_to_add_eV": {"r²SCAN+rVV10": 0.07}}, {"quantity": "reaction energy before anything leaves", "definition": "The energy of the path's end less that of the reactants apart.", "eV": {"r²SCAN+rVV10": -1.53, "CCSD(T) on a cluster": -1.47, "HSE06-D3(BJ)": -1.44, "rev-vdW-DF2": -1.75, "RPBE": -1.64, "ωB97M-V on a cluster": -1.48}, "agreement": "The slab's 3 methods with dispersion agree on the sign, and span 0.31 eV, or 20% of r²SCAN+rVV10's value. RPBE, without dispersion, has the same sign as r²SCAN+rVV10.", "zero_point_term_to_add_eV": {"r²SCAN+rVV10": 0.12}}, {"quantity": "desorption energy of what leaves", "definition": "The energy of the products apart less that of the path's end. It includes the surface's relaxation afterwards, and no barrier to it was searched for.", "eV": {"r²SCAN+rVV10": 0.03, "CCSD(T) on a cluster": 0.04, "HSE06-D3(BJ)": 0.06, "rev-vdW-DF2": 0.04, "RPBE": -0.01, "ωB97M-V on a cluster": 0.04}, "agreement": "The slab's 3 methods with dispersion agree on the sign, and span 0.03 eV.", "zero_point_term_to_add_eV": {"r²SCAN+rVV10": -0.05}}], "states": {"about": "All of these are r²SCAN+rVV10's, unless a key names another method. An atom's number is its place in the cell, and a bonded neighbour is any atom within about 1.3 times the sum of the covalent radii, which at a saddle can be a mere contact. Energies count from the surface before the step, with any arriving gas far away. Stiff vibrations are the harmonic ones above 1300 cm⁻¹, of the atoms around the reacting bonds alone. Bader's charges are left out where their basins were doubtful, and on a slab with covalent bonds between like atoms, where their signs can mislead. Löwdin's are on another scale, and are too positive by the electrons that their orbitals miss, as their mean shows. Atoms' moments are Hirshfeld's. A slab's gap and edges are those of the whole thin slab at its k-points, surface states and underside included, so they aren't the material's own. Those points omit Γ, so they can overstate even the slab's gap, and serve only to compare states. Where a molecule has no bound empty level, its LUMO is a state of its box. The dipole is the whole cell's, and is positive where its positive end is on top.", "in_order": [{"state": "the surface before the step", "is": "a minimum", "lengths_Å": {"Ge8–H83": 1.54}, "stiff_vibrations_per_cm": [2039, 2040, 2045], "bonded_neighbours_Å": {"Ge8": "H83 1.54, Ge5 2.43, Ge4 2.43, Ge20 2.44", "H83": "Ge8 1.54"}, "loewdin_charges_e": {"Ge8": 0.09, "H83": -0.02, "mean of all atoms": 0.03}, "gap_eV": {"r²SCAN+rVV10": 2.12, "HSE06-D3(BJ)": 2.48}, "band_edges_from_the_vacuum_eV": {"r²SCAN+rVV10": {"highest_filled": -4.96, "lowest_empty": -2.84}, "HSE06-D3(BJ)": {"highest_filled": -5.13, "lowest_empty": -2.65}}, "dipole_e_Å": 0.01}, {"state": "the arriving gas", "is": "an atom of H", "bonded_neighbours_Å": {"H85": "none"}, "loewdin_charges_e": {"H85": 0.0, "mean of all atoms": 0.0}, "moments_muB": {"molecule": 1.0, "H85": 1.0}}, {"state": "the path's start", "is": "no minimum, but the point from which DFT's free relaxation began, as the potential's search placed it", "energy_eV": -0.04, "lengths_Å": {"H85–H83": 2.4, "Ge8–H83": 1.55}}, {"state": "the path's end", "is": "a minimum", "energy_eV": -1.53, "lengths_Å": {"H85–H83": 0.74, "Ge8–H83": 3.35}, "stiff_vibrations_per_cm": [2040, 2043, 4383], "bonded_neighbours_Å": {"Ge8": "Ge4 2.43, Ge5 2.43, Ge20 2.44", "H83": "H85 0.74", "H85": "H83 0.74"}, "loewdin_charges_e": {"Ge8": 0.01, "H83": 0.03, "H85": 0.04, "mean of all atoms": 0.03}, "moments_muB": {"cell": 1.0, "Ge8": 0.51}, "gap_eV": {"r²SCAN+rVV10": 0.82, "HSE06-D3(BJ)": 1.15}, "dipole_e_Å": -0.02}, {"state": "the surface after the step", "is": "a minimum", "stiff_vibrations_per_cm": [2039, 2042], "bonded_neighbours_Å": {"Ge8": "Ge5 2.43, Ge4 2.43, Ge20 2.44"}, "loewdin_charges_e": {"Ge8": 0.01, "mean of all atoms": 0.03}, "moments_muB": {"cell": 1.0, "Ge8": 0.53}, "gap_eV": {"r²SCAN+rVV10": 0.82, "HSE06-D3(BJ)": 1.15}, "band_edges_from_the_vacuum_eV": {"r²SCAN+rVV10": {"highest_filled": -4.87, "lowest_empty": -4.06}, "HSE06-D3(BJ)": {"highest_filled": -5.03, "lowest_empty": -3.88}}, "dipole_e_Å": -0.02}, {"state": "the leaving gas", "is": "a molecule of H₂", "lengths_Å": {"H85–H83": 0.74}, "stiff_vibrations_per_cm": [4432], "bonded_neighbours_Å": {"H83": "H85 0.74", "H85": "H83 0.74"}, "loewdin_charges_e": {"H83": 0.04, "H85": 0.04, "mean of all atoms": 0.04}, "homo_lumo_gap_eV": {"r²SCAN+rVV10": 10.91, "HSE06-D3(BJ)": 11.48}}]}, "structures": {"about": "Positions in Å of the reacting groups and the atoms that hold them, with the vacuum along +z. The slab is periodic in its plane, so two bonded atoms may be printed a cell apart. The minima and saddles are r²SCAN+rVV10's.", "the path's start": "Ge4 2.00 4.26 15.20; Ge5 6.00 4.26 15.20; Ge8 4.00 5.65 15.21; Ge20 4.00 7.07 13.23; H83 4.00 6.52 16.49; H85 4.02 6.69 18.89", "the path's end": "Ge4 2.01 4.26 15.20; Ge5 5.99 4.26 15.20; Ge8 4.00 5.66 15.22; Ge20 4.00 7.07 13.24; H83 4.01 7.28 18.15; H85 4.02 7.65 18.80"}, "run_times": ["relaxations with the learned potential PET-MAD and D3(BJ) (84 atoms): 24 s on 8 vCPUs (AMD EPYC).", "search for the step's paths with the learned potential PET-MAD and D3(BJ) (85 atoms): 455 s on 16 vCPUs (AMD EPYC).", "r²SCAN+rVV10 relaxation in our DFT code, with the learned potential PET-MAD choosing the steps, 2 runs (83 to 84 atoms): 85 to 301 s each on 16 vCPUs (AMD EPYC, Intel Xeon).", "r²SCAN+rVV10 single point in our DFT code, with a search for lower electronic states, 4 runs (83 to 85 atoms): 132 to 327 s each on 16 vCPUs (AMD EPYC).", "r²SCAN+rVV10 relaxation of a molecule in our DFT code, with the learned potential PET-MAD choosing the steps, 2 runs (1 to 2 atoms): 13 to 35 s each on 8 vCPUs (AMD EPYC).", "r²SCAN+rVV10 single point of a molecule in our DFT code, with a search for lower electronic states, 2 runs (1 to 2 atoms): 15 to 34 s each on 8 vCPUs (AMD EPYC).", "r²SCAN+rVV10 search for saddles and their ends in our DFT code, with the learned potential PET-MAD choosing the steps (85 atoms): 982 s on 16 vCPUs (AMD EPYC).", "rev-vdW-DF2 single point of a molecule in our DFT code, with a search for lower electronic states, 2 runs (1 to 2 atoms): 10 s each on 8 vCPUs (AMD EPYC).", "RPBE single point of a molecule in our DFT code, with a search for lower electronic states, 2 runs (1 to 2 atoms): 5 to 7 s each on 8 vCPUs (AMD EPYC).", "HSE06-D3(BJ) single point of a molecule in our DFT code, with a search for lower electronic states, 2 runs (1 to 2 atoms): 8 to 14 s each on 8 vCPUs (AMD EPYC).", "rev-vdW-DF2 single point in our DFT code, with a search for lower electronic states (84 atoms): 104 s on 16 vCPUs (AMD EPYC).", "RPBE single point in our DFT code, with a search for lower electronic states (84 atoms): 209 s on 16 vCPUs (Intel Xeon).", "HSE06-D3(BJ) single point in our DFT code, with a search for lower electronic states (84 atoms): 21 s on one H200.", "rev-vdW-DF2 single points on 2 structures in our DFT code, with a search for lower electronic states (85 atoms): 208 s on 16 vCPUs (AMD EPYC).", "RPBE single points on 2 structures in our DFT code, with a search for lower electronic states (85 atoms): 344 s on 16 vCPUs (AMD EPYC).", "HSE06-D3(BJ) single points on 2 structures in our DFT code, with a search for lower electronic states (85 atoms): 38 s on one H200.", "r²SCAN+rVV10 force constants by finite differences in our DFT code, 3 runs (83 to 85 atoms): 597 to 1,808 s each on 16 vCPUs (AMD EPYC, Intel Xeon).", "r²SCAN+rVV10 force constants by finite differences in our DFT code, 2 runs (1 to 2 atoms): 24 to 37 s each on 8 vCPUs (AMD EPYC).", "single points of a molecule or a capped cluster in HSE06-D3(BJ), ωB97M-V, r²SCAN+rVV10, in a triple-zeta basis, in our DFT code, 5 runs (1 to 15 atoms): 3 to 43 s each on 8 vCPUs (AMD EPYC, Intel Xeon).", "CCSD(T) of a molecule or a capped cluster in a triple-zeta basis, with MP2 in a quadruple-zeta one, in our DFT code, 3 runs (13 to 15 atoms): 54 to 127 s each on 16 vCPUs (AMD EPYC).", "CCSD(T) of a molecule or a capped cluster in a triple-zeta basis, with MP2 in a quadruple-zeta one, in our DFT code, 2 runs (1 to 2 atoms): 2 to 3 s each on 8 vCPUs (AMD EPYC)."]}